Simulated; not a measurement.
{"formula": "Ba2PmSbO6", "space_group": "Fm-3m", "property": "band gap", "method": {"name": "HSE06, without phonons or spin–orbit coupling, but for the values that name the coupling", "program": "our DFT code", "known_error": "In our tests on crystals other than halides to which it gave 4 to 6 eV, HSE06 missed 14 measured band gaps by 0.4 eV on average, nearly always too narrow, and 28 edges of absorption by as much, either way."}, "notes": ["Real 4f levels can lie within the gap, and absorb light below it.", "The remaining notes are on the crystal's structure and ground state.", "Pm is calculated as trivalent, with its 4f electrons held in the core, so their moment and levels are left out. Its PAW file is pslibrary's, regenerated with an added f projector that was set by agreement with VASP.", "The ground state's values with spin–orbit coupling are our DFT code's without it, plus the changes that VASP finds in r²SCAN, since our DFT code can't add it with our PAW files that hold 4f electrons in the core."], "caution": "Some of these results are doubtful; see the notes after them.", "values": {"band_gap_eV": 5.72, "gap_type": "direct", "valence_top_at": "Γ", "conduction_bottom_at": "Γ", "least_direct_gap_eV": 5.72, "band_gap_with_spin_orbit_eV": 5.72, "least_direct_gap_with_spin_orbit_eV": 5.72}, "structure": {"cell": {"a": 8.567}, "sites": [["Ba", "8c", 0.25, 0.25, 0.25], ["Pm", "4a", 0, 0, 0], ["Sb", "4b", 0.5, 0.5, 0.5], ["O", "24e", 0.2678, 0, 0]], "relaxed_in": "r²SCAN", "starting_structure": "a calculated one from the Alexandria database"}, "ground_state": {"method": "r²SCAN", "program": "our DFT code", "energy_above_hull_meV_per_atom": 0, "band_gap_eV": 4.8, "band_gap_with_spin_orbit_eV": 4.8, "magnetic_order_without_4f_moments": "none"}, "notes_on_the_results": {"notes": ["Spin–orbit coupling doesn't change the gap in VASP's r²SCAN on this structure, and so is taken not to change HSE06's. That is only an estimate. The least direct gap with it is estimated in the same way. The coupling can't be added in our DFT code, since our PAW files with 4f electrons in the core are only scalar-relativistic."]}, "run_times": {"this_property": ["Our DFT code, HSE06 single point with band energies (10 atoms, 3×3×3 k-mesh, bands at 4 k-points): 24 s on 16 vCPUs (Intel Xeon)."]}}